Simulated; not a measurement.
{"series": "Core levels of the products of the adsorption of the compounds MCl4 on bare Ir(111)", "what_changes": "the central atom M", "about": "These values are gathered from the members' own records, and the series may have further members that aren't given here. A pair of members is compared in the methods that have both. The methods disagree on it if two put it in opposite orders, each by more than any stated margin, and it's otherwise too close to tell if one is within that margin. Signs are counted likewise. A percentage is null where the mean size is within the margin. Agreement between methods doesn't show that they're right.", "quantities": [{"quantity": "shift of the named atom's line from the free molecule's, in eV", "methods_and_checks": ["Plane-wave PAW DFT in VASP 6.6.1, as the difference of total energies with and without a core hole, corrected on a surface for the hole's periodic images. Each functional takes the same structure, which r²SCAN+rVV10 in our DFT code relaxed, mostly from a learned potential's proposal. Each element's binding energies are tied to one measured line, so the functionals' agreement on their size shows little, and it's their changes between members that test them. The runs have a frozen core, and on our test molecules r²SCAN's 2p shifts of Al, Si, P and S were on average 6 to 7% larger than all-electron PySCF's, by up to 0.6 eV, and some metals' were off by as large a share or more. A small shift whose initial- and final-state parts nearly cancel can be off by a larger one. A member with unlike atoms of an element gives the sort that its note names. Unless the quantity names an element, that atom can be of another element from one member to the next, as the one that binds comes first. Outside metals each face has its own zero, its vacuum level, so a change of binding energy between faces includes that of their potentials, and spectra wouldn't show it as it stands. Members can differ in their site and coverage, and their own records have the known errors."], "members": [{"member": "SiCl4", "note": "2p3/2 of Si in Cl3Si, bonded to 3 Cl, and to Ir of the surface; counted from free SiCl4's Si bonded to 4 Cl; its sort is unchecked against measurements", "r²SCAN": -3.27, "RPBE": -3.25, "PBEsol": -3.03}, {"member": "GeCl4", "note": "3d5/2 of Ge in Cl3Ge, bonded to 3 Cl, and to Ir of the surface; counted from free GeCl4's Ge bonded to 4 Cl; its sort is unchecked against measurements", "r²SCAN": -3.36, "RPBE": -3.38, "PBEsol": -3.18}, {"member": "SnCl4", "note": "3d5/2 of Sn in Cl3Sn, bonded to 3 Cl, and to Ir of the surface; counted from free SnCl4's Sn bonded to 4 Cl; its sort is unchecked against measurements", "r²SCAN": -4.01, "RPBE": -3.95, "PBEsol": -3.72}], "agreement": {"margin": 0.1, "all methods": {"on_each_member's_sign": {"agree": 3, "disagree": 0}, "on_each_pair's_order": {"agree": 2, "disagree": 0, "too_close_to_tell": 1}}, "RPBE against r²SCAN": {"on_each_member's_sign": {"agree": 3, "disagree": 0}, "on_each_pair's_order": {"agree": 2, "disagree": 0, "too_close_to_tell": 1}, "mean_difference": 0.02, "mean_absolute_difference_as_percent_of_the_mean_size": 0.9, "mean_absolute_difference_in_changes_between_members_as_percent_of_their_mean_size": 10.8}, "PBEsol against r²SCAN": {"on_each_member's_sign": {"agree": 3, "disagree": 0}, "on_each_pair's_order": {"agree": 2, "disagree": 0, "too_close_to_tell": 1}, "mean_difference": 0.237, "mean_absolute_difference_as_percent_of_the_mean_size": 6.7, "mean_absolute_difference_in_changes_between_members_as_percent_of_their_mean_size": 14.9}}}, {"quantity": "Cl 2p3/2 binding energy from the Fermi level, in eV", "methods_and_checks": ["Plane-wave PAW DFT in VASP 6.6.1, as the difference of total energies with and without a core hole, corrected on a surface for the hole's periodic images. Each functional takes the same structure, which r²SCAN+rVV10 in our DFT code relaxed, mostly from a learned potential's proposal. Each element's binding energies are tied to one measured line, so the functionals' agreement on their size shows little, and it's their changes between members that test them. The runs have a frozen core, and on our test molecules r²SCAN's 2p shifts of Al, Si, P and S were on average 6 to 7% larger than all-electron PySCF's, by up to 0.6 eV, and some metals' were off by as large a share or more. A small shift whose initial- and final-state parts nearly cancel can be off by a larger one. A member with unlike atoms of an element gives the sort that its note names. Unless the quantity names an element, that atom can be of another element from one member to the next, as the one that binds comes first. Outside metals each face has its own zero, its vacuum level, so a change of binding energy between faces includes that of their potentials, and spectra wouldn't show it as it stands. Members can differ in their site and coverage, and their own records have the known errors."], "members": [{"member": "SiCl4", "note": "2p3/2 of Cl, bonded to 3 Ir of the surface; its sort is unchecked against measurements", "r²SCAN": 198.75, "RPBE": 198.84, "PBEsol": 198.89}, {"member": "GeCl4", "note": "2p3/2 of Cl, bonded to 3 Ir of the surface; its sort is unchecked against measurements", "r²SCAN": 198.76, "RPBE": 198.84, "PBEsol": 198.89}, {"member": "SnCl4", "note": "2p3/2 of Cl, bonded to 3 Ir of the surface; its sort is unchecked against measurements", "r²SCAN": 198.72, "RPBE": 198.8, "PBEsol": 198.86}], "agreement": {"margin": 0.1, "all methods": {"on_each_member's_sign": {"agree": 3, "disagree": 0}, "on_each_pair's_order": {"agree": 0, "disagree": 0, "too_close_to_tell": 3}}, "RPBE against r²SCAN": {"on_each_member's_sign": {"agree": 3, "disagree": 0}, "on_each_pair's_order": {"agree": 0, "disagree": 0, "too_close_to_tell": 3}, "mean_difference": 0.0833, "mean_absolute_difference_as_percent_of_the_mean_size": 0.0, "mean_absolute_difference_in_changes_between_members_as_percent_of_their_mean_size": null}, "PBEsol against r²SCAN": {"on_each_member's_sign": {"agree": 3, "disagree": 0}, "on_each_pair's_order": {"agree": 0, "disagree": 0, "too_close_to_tell": 3}, "mean_difference": 0.137, "mean_absolute_difference_as_percent_of_the_mean_size": 0.1, "mean_absolute_difference_in_changes_between_members_as_percent_of_their_mean_size": null}}}, {"quantity": "shift from the substrate's own line, of a surface atom that the species has changed, in eV", "methods_and_checks": ["Plane-wave PAW DFT in VASP 6.6.1, as the difference of total energies with and without a core hole, corrected on a surface for the hole's periodic images. Each functional takes the same structure, which r²SCAN+rVV10 in our DFT code relaxed, mostly from a learned potential's proposal. Each element's binding energies are tied to one measured line, so the functionals' agreement on their size shows little, and it's their changes between members that test them. The runs have a frozen core, and on our test molecules r²SCAN's 2p shifts of Al, Si, P and S were on average 6 to 7% larger than all-electron PySCF's, by up to 0.6 eV, and some metals' were off by as large a share or more. A small shift whose initial- and final-state parts nearly cancel can be off by a larger one. A member with unlike atoms of an element gives the sort that its note names. Unless the quantity names an element, that atom can be of another element from one member to the next, as the one that binds comes first. Outside metals each face has its own zero, its vacuum level, so a change of binding energy between faces includes that of their potentials, and spectra wouldn't show it as it stands. Members can differ in their site and coverage, and their own records have the known errors."], "members": [{"member": "SiCl4", "note": "4f7/2 of surface Ir bonded to 9 Ir, and to Si of the species; its sort is unchecked against measurements", "r²SCAN": -0.23, "RPBE": -0.24, "PBEsol": -0.26}, {"member": "GeCl4", "note": "4f7/2 of surface Ir bonded to 9 Ir, and to Ge of the species; its sort is unchecked against measurements", "r²SCAN": -0.17, "RPBE": -0.19, "PBEsol": -0.19}, {"member": "SnCl4", "note": "4f7/2 of surface Ir bonded to 9 Ir, and to Cl of the species; its sort is unchecked against measurements", "r²SCAN": -0.34, "RPBE": -0.33, "PBEsol": -0.32}], "agreement": {"margin": 0.1, "all methods": {"on_each_member's_sign": {"agree": 3, "disagree": 0}, "on_each_pair's_order": {"agree": 1, "disagree": 0, "too_close_to_tell": 2}}, "RPBE against r²SCAN": {"on_each_member's_sign": {"agree": 3, "disagree": 0}, "on_each_pair's_order": {"agree": 1, "disagree": 0, "too_close_to_tell": 2}, "mean_difference": -0.00667, "mean_absolute_difference_as_percent_of_the_mean_size": 5.4, "mean_absolute_difference_in_changes_between_members_as_percent_of_their_mean_size": 17.6}, "PBEsol against r²SCAN": {"on_each_member's_sign": {"agree": 3, "disagree": 0}, "on_each_pair's_order": {"agree": 1, "disagree": 0, "too_close_to_tell": 2}, "mean_difference": -0.01, "mean_absolute_difference_as_percent_of_the_mean_size": 9.5, "mean_absolute_difference_in_changes_between_members_as_percent_of_their_mean_size": 29.4}}}]}